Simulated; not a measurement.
{"formula": "Be4Si2O7(OH)2", "space_group": "Cmc2_1", "property": "elastic stiffness", "method": {"name": "r²SCAN, from the stresses under strains of about 1% with the atoms relaxed, at 0 K", "program": "dft", "known_error": "In our tests of r²SCAN on semiconductors and insulators without moments, the bulk modulus was typically 6% from the measured one (167 crystals), and the shear modulus 4%, mostly too high (57)."}, "notes": ["The constants are the independent ones, in Voigt's notation, with x along a and y in the plane of a and b.", "The first three moduli are a polycrystal's, as Hill's means of Reuss's and Voigt's bounds, and they give the sound speeds and the Debye temperature. The hydrostatic bulk modulus is a single crystal's, in the limit of zero pressure. The minimum conductivity is Cahill's estimate of what vibrations alone would carry in the same solid fully disordered, at high temperature, and isn't the crystal's.", "An elastically stable crystal can still have unstable vibrations.", "The remaining notes are on the crystal's structure and ground state.", "The gap in r²SCAN is typically 20 to 30% too narrow, by our tests."], "values": {"bulk_modulus_GPa": 75.4, "shear_modulus_GPa": 79.2, "young_modulus_GPa": 176, "poisson_ratio": 0.11, "elastically_stable": true, "elastic_constants_GPa": {"C11": 227, "C12": 7.3, "C13": 25.0, "C22": 143, "C23": 13.4, "C33": 240, "C44": 95.8, "C55": 59.3, "C66": 64.8}, "density_g_per_cm3": 2.62, "hydrostatic_bulk_modulus_GPa": 72.9, "bulk_modulus_bounds_GPa": [72.9, 77.9], "shear_modulus_bounds_GPa": [76.8, 81.6], "universal_anisotropy_index": 0.38, "bulk_over_shear_modulus": 0.95, "young_moduli_along_x_y_z_GPa": [224, 142, 236], "linear_compressibilities_along_x_y_z_per_TPa": [3.83, 6.5, 3.4], "longitudinal_sound_speed_km_per_s": 8.32, "transverse_sound_speed_km_per_s": 5.5, "mean_sound_speed_km_per_s": 6.02, "debye_temperature_K": 865, "minimum_lattice_thermal_conductivity_W_per_m_K": 2.5}, "measured": ["Measured: bulk modulus 70 GPa (bertrandite, single crystal, isothermal, static compression).", "Measured: bulk modulus 72 GPa (bertrandite, high-pressure X-ray diffraction).", "Measured: density 2.6 g/cm³ (bertrandite).", "Measured: density 2.6 g/cm³ (bertrandite, 298 K)."], "structure": {"cell": {"a": 8.703, "b": 15.224, "c": 4.564}, "sites": [["Be", "8b", 0.1723, 0.0528, 0], ["Be", "8b", 0.1737, 0.2797, 0.4949], ["H", "4a", 0, 0.1336, 0.7932], ["H", "4a", 0, 0.1997, 0.2804], ["Si", "8b", 0.1749, 0.3859, 0.9966], ["O", "4a", 0, 0.089, 0.9438], ["O", "4a", 0, 0.2439, 0.433], ["O", "4a", 0, 0.4159, 0.9345], ["O", "8b", 0.2065, 0.2905, 0.8448], ["O", "8b", 0.2085, 0.0429, 0.3499], ["O", "8b", 0.2098, 0.3757, 0.345]], "relaxed_in": "r²SCAN", "starting_structure": "a measured one from the Crystallography Open Database"}, "ground_state": {"method": "r²SCAN", "program": "dft", "energy_above_hull_meV_per_atom": 0, "magnetic_order": "none"}, "run_times": {"this_property": ["r²SCAN relaxation in a fixed cell for the elastic constants, 7 runs (34 atoms, 64 k-points): from 11 s (3 steps) to 27 s (6 steps) on 16 vCPUs, summing to 2.1 min."]}}